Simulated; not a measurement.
{"formula": "Sr2Au6InGa", "space_group": "C2/m", "property": "Mössbauer parameters", "of": {"nucleus": "197Au"}, "method": {"name": "r²SCAN", "program": "dft", "known_error": "Those of linear gold(I) were 11 to 38% too small, and those of square-planar gold(III) up to 1.9 mm/s off, most of all where the measured one is near zero."}, "notes": ["Spin–orbit coupling is left out, which can move the gradients at and beside Au and In. In our tests it moved some heavy elements' by next to nothing, and Bi's in Bi₂Se₃ by over half.", "The line was fitted to shifts from −1.47 to +2.45 mm/s, so one outside that range may be further off."], "values": {"sites": {"Au1": {"isomer_shift_mm_per_s": null, "quadrupole_splitting_mm_per_s": -1.93, "Vzz_1e21_V_per_m2": -18.2, "asymmetry": 0.05, "Vzz_axis": "at 31° to its shortest bond (to Ga)"}, "Au2": {"isomer_shift_mm_per_s": null, "quadrupole_splitting_mm_per_s": -1.84, "Vzz_1e21_V_per_m2": -17.2, "asymmetry": 0.26, "Vzz_axis": "at 36° to its shortest bond (to Ga)"}}}, "structure": {"cell": {"a": 12.876, "b": 5.647, "c": 9.011, "beta": 132.58}, "sites": [["Sr", "4i", 0.2518, 0, 0.7936], ["Au", "4i", 0.2528, 0, 0.3982], ["Au", "8j", -0.0001, 0.2508, 0.7395], ["In", "2a", 0, 0, 0], ["Ga", "2d", 0, 0.5, 0.5]], "relaxed_in": "r²SCAN", "starting_structure": "a calculated one from the Alexandria database"}, "ground_state": {"method": "r²SCAN", "program": "dft", "energy_above_hull_meV_per_atom": 90, "magnetic_order": "none"}, "notes_on_the_results": {"notes": ["The parameters are for atoms at rest. Velocities are for the γ ray of 77.3 keV. The splitting has the sign of eQVzz, for the ground level's tabulated quadrupole moment Q of +547 mb (Stone, IAEA, INDC(NDS)-0833, 2021). A site's number counts its element's sites in the structure's order.", "At Au1 the isomer shift comes out as +3.77 mm/s.", "At Au2 the isomer shift comes out as +3.46 mm/s.", "By Löwdin's projections in the DFT code, Au1's d orbitals hold 9.72 electrons, and dxy + dx²−y² − (dxz + dyz)/2 − dz² is +0.05, with z along the axis of Vzz; Au2's d orbitals hold 9.69 electrons, and dxy + dx²−y² − (dxz + dyz)/2 − dz² is +0.05, with z along the axis of Vzz. These counts move charge from anions to cations, so they compare only between sites with like neighbours, and to about 0.03 electron. A positive imbalance makes Vzz more positive, but uneven p orbitals, which aren't counted, often outweigh it.", "The isomer shift is against a source in Pt, from the density at the nucleus by a straight line that is fitted to the measured shifts of 12 sites. It misses those by nearly a fifth of their range, so the shift isn't given as a value."]}, "run_times": {"this_property": ["r²SCAN single point with electric field gradients (10 atoms, 1,792 k-points): 1.8 min on 16 vCPUs (Intel Xeon).", "r²SCAN single point with electric field gradients on a coarser k-mesh as a check (10 atoms, 864 k-points): 49 s on 16 vCPUs (Intel Xeon).", "r²SCAN single point (10 atoms, 384 k-points): 28 s on 16 vCPUs (Intel Xeon).", "Together these used 50 vCPU-minutes."]}}